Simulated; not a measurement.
{"formula": "Fe3Ir4Al8", "space_group": "Pm-3m", "property": "relaxed structure and formation energy", "method": {"name": "r²SCAN", "program": "our DFT code", "known_error": "On magnetic metals in our tests, it missed measured formation enthalpies by 0.08 eV per atom and volumes by 2% on average. Its competing phases and elements may have used one too. Put on one zero, their energies agreed within 0.13 meV per atom in nine of ten, but about one magnetic run in fifty ended in another state."}, "notes": ["A learned potential took the relaxation's first steps, and DFT finished it. No distortion of lower symmetry was looked for, except any that an order of spins or orbitals brings, so the crystal may be unstable against one.", "The values with spin–orbit coupling rest on a further run, with no atom moved and the spins started along c. All the others leave it out. In our tests on six compounds, our DFT code and VASP differed by 0.01 eV per atom on average in the coupling's effect on the formation energy.", "The hull is built from a list of measured and predicted phases of these elements, in the same method. Most of those were relaxed by a learned potential and then loosely by DFT, which in a few left the potential's cell as it was.", "In our tests the cohesive energies of 22 transition metals missed by 0.4 eV per atom on average, and a compound carries its elements' errors in proportion.", "The states at the Fermi level are averaged over about 0.1 eV.", "A label such as Ir1 counts that element's sites, in the structure's order.", "The formation energy is relative to ferromagnetic bcc Fe, fcc Ir and fcc Al.", "Our list of phases has no other structure of this formula, so none was compared.", "r²SCAN puts the magnetic metals Cr, Fe and Co too low in energy beside many of their compounds, so one that has been made can seem unstable, most of all where that element is among its competing phases. In our tests, the formation energies of CoSb, Co₂P, Zr₂Co, HfCo₂, FeGe, FeSi and Cr₃Si lay about 0.1 to 0.2 eV per atom above measured ones, but those of Pt's alloys with Cr or Fe (CrPt₃, FePt, FePt₃ and Fe₃Pt) lay about as far below.", "r²SCAN can give a metal moments that are too large, or that the real one lacks, and can choose the wrong order."], "structure": {"cell": {"a": 5.86}, "sites": [["Fe", "3c", 0, 0.5, 0.5], ["Ir", "1b", 0.5, 0.5, 0.5], ["Ir", "3d", 0.5, 0, 0], ["Al", "8g", 0.252, 0.252, 0.252]], "relaxed_in": "r²SCAN", "before_relaxation": {"source": "a guess, made by putting other elements into another crystal's structure, and relaxing or resizing it with learned potentials", "space_group": "Pm-3m", "cell": {"a": 5.844}, "sites": [["Fe", "3c", 0, 0.5, 0.5], ["Ir", "1b", 0.5, 0.5, 0.5], ["Ir", "3d", 0.5, 0, 0], ["Al", "8g", 0.2512, 0.2512, 0.2512]]}}, "values": {"formation_energy_eV_per_atom": -0.703, "energy_above_hull_meV_per_atom": 18, "cohesive_energy_eV_per_atom": 5.45, "band_gap_eV": 0.0, "states_at_fermi_level_per_eV_per_atom": 0.34, "unenhanced_sommerfeld_coefficient_mJ_per_K2_per_mol_of_atoms": 0.79, "density_g_per_cm3": 9.51, "volume_Å3_per_atom": 13.41, "magnetic_order": "antiferromagnetic", "kind_of_order_is_decided_in_this_method": true, "net_moment_μB_per_formula_unit": 0.0, "formation_energy_with_spin_orbit_eV_per_atom": -0.691, "band_gap_with_spin_orbit_eV": 0.0, "states_at_fermi_level_with_spin_orbit_per_eV_per_atom": 0.35, "dimensions_of_bonding": 3, "is_polar": false, "nearest_neighbours_Å": {"Ir–Al": 2.52, "Fe–Al": 2.53}, "neighbours": {"Fe": "8 Al at 2.53 Å and 6 Ir at 2.93 Å", "Ir1": "8 Al at 2.52 Å and 6 Fe at 2.93 Å", "Ir2": "8 Al at 2.54 Å and 4 Fe at 2.93 Å [distorted cuboctahedron]", "Al": "4 Ir (1 at 2.52 and 3 at 2.54 Å), 3 Fe at 2.53 Å and 6 Al (3 at 2.91 and 3 at 2.95 Å)"}, "lowest_mixture_of_other_formulas": [{"formula": "IrAl2", "space_group": "Cmcm", "share_of_atoms": 0.467, "formation_energy_eV_per_atom": -0.881, "structure_is_by_analogy": true}, {"formula": "Fe2Al", "space_group": "P-3m1", "share_of_atoms": 0.267, "formation_energy_eV_per_atom": -0.227, "structure_is_from": "Alexandria"}, {"formula": "FeIr5Al6", "space_group": "Cmmm", "share_of_atoms": 0.267, "formation_energy_eV_per_atom": -0.933, "structure_is_from": "Alexandria"}], "energy_above_that_mixture_meV_per_atom": 18}, "notes_on_the_results": {"notes": ["The relaxed crystal is itself among the listed phases, one built by analogy with a form of Hf₃Ir₄Al₈."]}, "run_times": {"relaxation_and_ground_state": ["The learned potential PET-OMat, first guess at the structure, which DFT may not use (15 atoms): 7 s on 4 vCPUs (Intel Xeon).", "Our DFT code, r²SCAN single point, 6 runs (15 atoms): from 9 s (256 k-points, light settings) to 17 s (256 k-points, spin-polarised, light settings) on 4 vCPUs (AMD EPYC), summing to 83 s.", "Our DFT code, r²SCAN single point, 3 runs (30 atoms, spin-polarised): from 17 s (128 k-points, light settings) to 42 s (6×6×6 k-mesh) on 16 vCPUs (AMD EPYC), summing to 96 s.", "Our DFT code, r²SCAN relaxation, 7 runs (spin-polarised): from 7 s (15 atoms, 256 k-points, 4 steps) to 42 s (30 atoms, 5×5×5 k-mesh, 6 steps) on 16 vCPUs (AMD EPYC), summing to 1.7 min.", "Our DFT code, r²SCAN single point (15 atoms, 256 k-points, spin-polarised, light settings): 28 s on 16 vCPUs (AMD EPYC).", "Our DFT code, r²SCAN single point with band energies (30 atoms, 6×6×6 k-mesh, bands at 65 k-points, spin-polarised): 57 s on 16 vCPUs (AMD EPYC).", "Our DFT code, r²SCAN single point with density of states (30 atoms, 4×4×4 k-mesh, 8×8×8 k-mesh for the density of states, spin-polarised): 54 s on 16 vCPUs (AMD EPYC).", "Our DFT code, r²SCAN+SOC single point with density of states (30 atoms, 4×4×4 k-mesh, 8×8×8 k-mesh for the density of states): 30 min on 16 vCPUs (AMD EPYC).", "Together these used 9.6 vCPU-hours."]}}